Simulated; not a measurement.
{"formula": "Ca3TcO6", "space_group": "R-3", "property": "relaxed structure and formation energy", "method": {"name": "r²SCAN", "program": "dft", "known_error": "On oxides and halides in our tests, it missed measured formation enthalpies by 0.07 eV per atom and volumes by 1% on average. Its competing phases and elements may have used any of our builds. Put on one zero, their energies agreed within 0.13 meV per atom in nine of ten, but about one magnetic run in fifty ended in another state."}, "notes": ["A learned potential took the relaxation's first steps, and DFT finished it. No distortion of lower symmetry was looked for, except any that an order of spins or orbitals brings, so the crystal may be unstable against one.", "The hull is built from a list of measured and predicted phases of these elements, in the same method. Most of those were relaxed by a learned potential and then loosely by DFT, which in a few left the potential's cell as it was.", "In our tests the cohesive energies of 22 transition metals missed by 0.4 eV per atom on average, and a compound carries its elements' errors in proportion.", "The density takes Tc's mass number as 98.", "A label such as Tc1 counts that element's sites, in the structure's order.", "The formation energy is relative to fcc Ca, hcp Tc and O₂ molecules.", "Technetium has no stable isotope, so this crystal is radioactive.", "r²SCAN can choose the wrong magnetic order, or give one to a crystal that really has none."], "caution": "Some of these results are doubtful; see the notes after them.", "structure": {"cell": {"a": 9.341, "c": 10.888}, "sites": [["Ca", "18f", 0.0425, 0.27, 0.2035], ["Tc", "3a", 0, 0, 0], ["Tc", "3b", 0, 0, 0.5], ["O", "18f", 0.0268, 0.178, 0.8966], ["O", "18f", 0.0268, 0.1848, 0.4036]], "relaxed_in": "r²SCAN", "before_relaxation": {"source": "a calculated one from the Alexandria database", "space_group": "R-3", "cell": {"a": 9.431, "c": 11.006}, "sites": [["Ca", "18f", 0.0423, 0.2693, 0.2032], ["Tc", "3a", 0, 0, 0], ["Tc", "3b", 0, 0, 0.5], ["O", "18f", 0.0267, 0.179, 0.896], ["O", "18f", 0.0273, 0.1852, 0.4031]]}}, "values": {"formation_energy_eV_per_atom": -2.645, "energy_above_hull_meV_per_atom": 0, "cohesive_energy_eV_per_atom": 5.6, "band_gap_eV": 0.1, "gap_is_direct": false, "least_direct_gap_eV": 0.24, "density_g_per_cm3": 3.8, "volume_Å3_per_atom": 13.71, "magnetic_order": "ferromagnetic", "kind_of_order_is_decided_in_this_method": true, "net_moment_μB_per_formula_unit": 1.0, "dimensions_of_bonding": 3, "is_polar": false, "nearest_neighbours_Å": {"Tc–O": 1.92, "Ca–O": 2.3}, "neighbours": {"Ca": "6 O at 2.30 to 2.42 Å", "Tc1": "6 O at 1.92 Å [TcO₆ octahedron]", "Tc2": "6 O at 1.93 Å [TcO₆ octahedron, angles 87 to 93°]", "O1": "1 Tc at 1.92 Å and 3 Ca (1 at 2.31, 1 at 2.33 and 1 at 2.35 Å)", "O2": "1 Tc at 1.93 Å and 3 Ca (1 at 2.30, 1 at 2.35 and 1 at 2.42 Å)"}, "shortest_distances_of_other_pairs_Å": {"Ca–Tc": 3.23, "Ca–Ca": 3.42}, "lowest_mixture_of_other_formulas": [{"formula": "CaTcO4", "space_group": "I4_1/a", "share_of_atoms": 0.6, "formation_energy_eV_per_atom": -2.259, "structure_is_from": "OQMD"}, {"formula": "CaO", "space_group": "Fm-3m", "share_of_atoms": 0.4, "formation_energy_eV_per_atom": -3.219, "structure_is_from": "the Materials Project"}], "energy_above_that_mixture_meV_per_atom": -3}, "notes_on_the_results": {"notes": ["Through its 6 O, Ca shares edges with 4 Ca and 2 Tc, and corners with 4 Ca (Ca–O–Ca 113 to 121°) and 2 Tc. Through its 6 O, each Tc shares edges with 6 Ca, and corners with 6 Ca.", "Another structure of this formula, one built by analogy with a form of Ca₃ReO₆, in space group P2_1/c, lies 3 meV per atom above the crystal, which counts as a tie, and its volume is about 8% smaller.", "The relaxed crystal is itself among the listed phases, one from Alexandria.", "A distortion to a lower symmetry strains the crystal by up to 0.7% and shifts atoms by up to 0.04 Å, which is averaged out in the structure that is given. Before that averaging, Tc1 has 6 O (2 at 1.87 and 4 at 1.94 Å); Tc2 has 6 O (2 at 1.88 and 4 at 1.95 Å).", "The band gap is indirect, from a point near k = (0.09, 0.14, 0.01) to the zone-boundary point k = (0.5, 0.5, 0). Both edges of the gap belong to the majority spin. The least direct gap within one spin lies at a point near k = (0.18, −0.15, 0.38). Here k is in the reciprocal axes of the conventional cell.", "Without a U, the gap in r²SCAN of a compound with moments on an open d shell can be several times too narrow."]}, "run_times": {"relaxation_and_ground_state": ["The learned potential PET-MAD, first guess at the structure, which DFT may not use (20 atoms): 10 s on 4 vCPUs (AMD EPYC).", "r²SCAN single point, 2 runs (20 atoms): 10 s (81 k-points, light settings) and 15 s (54 k-points, spin-polarised) on 4 vCPUs (Intel Xeon).", "r²SCAN single point, 17 runs (spin-polarised): from 7 s (20 atoms, 54 k-points, light settings) to 2.7 min (80 atoms, 32 k-points) on 16 vCPUs, summing to 14 min.", "r²SCAN relaxation (20 atoms, 160 k-points, spin-polarised, 6 steps): 83 s on 16 vCPUs (AMD EPYC).", "r²SCAN single point, 7 runs (spin-polarised): from 8 s (20 atoms, 81 k-points, light settings) to 28 s (20 atoms, 324 k-points) on 16 vCPUs, summing to 1.9 min.", "r²SCAN single point (20 atoms, 54 k-points, spin-polarised, light settings): 29 s on 4 vCPUs (Intel Xeon).", "r²SCAN relaxation, 5 runs (spin-polarised): from 33 s (20 atoms, 128 k-points, 2 steps) to 5.7 min (80 atoms, 36 k-points, 14 steps) on 16 vCPUs (AMD EPYC), summing to 13 min.", "r²SCAN single point with band energies, 2 runs (20 atoms, 128 k-points, spin-polarised): 36 s (bands at 221 k-points) and 46 s (bands at 31 k-points) on 16 vCPUs.", "Together these used 8.5 vCPU-hours."]}}